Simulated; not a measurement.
{"series": "W on B's site in different crystals", "what_changes": "the host, in order of its band gap", "about": "These values are gathered from the members' own records, and the series may have further members that aren't given here. A pair of members is compared in the methods that have both. The methods disagree on it if two put it in opposite orders, each by more than any stated margin, and it's otherwise too close to tell if one is within that margin. Signs are counted likewise. A percentage is null where the mean size is within the margin. Agreement between methods doesn't show that they're right.", "quantities": [{"quantity": "the donor level, at which it stops being positive, in eV below the conduction-band bottom", "methods_and_checks": ["Each member is one guest atom in a supercell at one k-point, corrected for the cell's size, and usually by a larger cell in r²SCAN, which in narrow gaps has four. With VASP its structures were searched for in PBEsol and relaxed in r²SCAN, with rVV10 where that is named. The hybrids HSE06 and DD-RSH-CAM, in our DFT code, start mainly from those and from each other's, and r²SCAN's levels are set against HSE06's band edges, so the three aren't independent. Spin–orbit coupling is left out. Where an element has several sites, members may be on different ones. A value that isn't settled is left out, and the members' own records have further doubts. On 104 measured levels r²SCAN was 14% of the gap off on average, which passed our mark. It missed on 3d metals on a site and in Ge. On 105 measured levels HSE06 was 13% of the gap off on average, which passed our mark. It missed on 3d metals on a site, on interstitials and in Ge. On 98 measured levels DD-RSH-CAM was 16% of the gap off on average, which passed our mark. It missed on 3d metals on a site, on interstitials, in Ge, on single acceptors, on interstitial hydrogen and on 3d metals. The tests of the method as it's run here weren't blind: the calculation, and our rules for which values count, were refined after results on those cases had been seen, though nothing was fitted to them. In earlier blind tests against measurement, all three passed our mark on hydrogen and missed it on single donors, and r²SCAN passed it on 3d metals and missed it on single acceptors. A level in the gap is never negative, so the tally of signs says nothing here."], "members": [{"member": "BAs (F-43m)", "note": "It was also given starting structures that our other runs suggested, which other members may have lacked.", "r²SCAN": 1.1, "HSE06": 1.17, "DD-RSH-CAM": 1.12}, {"member": "BP (F-43m)", "r²SCAN": 1.07, "HSE06": 1.15, "DD-RSH-CAM": 1.11}, {"member": "Al7BN8 (Cm)", "r²SCAN": 1.33, "HSE06": 1.39, "DD-RSH-CAM": 1.73}, {"member": "BN (P6_3/mmc)", "r²SCAN+rVV10": 2.45, "HSE06": 2.44, "DD-RSH-CAM": 2.83}, {"member": "BN (F-43m)", "r²SCAN": 1.37, "HSE06": 1.59, "DD-RSH-CAM": 1.84}], "agreement": {"margin": 0.05, "all methods": {"on_each_member's_sign": {"agree": 5, "disagree": 0}, "on_each_pair's_order": {"agree": 8, "disagree": 0, "too_close_to_tell": 2}}, "DD-RSH-CAM against HSE06": {"on_each_member's_sign": {"agree": 5, "disagree": 0}, "on_each_pair's_order": {"agree": 9, "disagree": 0, "too_close_to_tell": 1}, "mean_difference": 0.178, "mean_absolute_difference_as_percent_of_the_mean_size": 13.8, "mean_absolute_difference_in_changes_between_members_as_percent_of_their_mean_size": 42.0}, "r²SCAN against HSE06": {"on_each_member's_sign": {"agree": 4, "disagree": 0}, "on_each_pair's_order": {"agree": 4, "disagree": 0, "too_close_to_tell": 2}, "mean_difference": -0.107, "mean_absolute_difference_as_percent_of_the_mean_size": 8.1, "mean_absolute_difference_in_changes_between_members_as_percent_of_their_mean_size": 31.8}}}, {"quantity": "the acceptor level, at which it turns negative, in eV above the valence-band top", "methods_and_checks": ["Each member is one guest atom in a supercell at one k-point, corrected for the cell's size, and usually by a larger cell in r²SCAN, which in narrow gaps has four. With VASP its structures were searched for in PBEsol and relaxed in r²SCAN, with rVV10 where that is named. The hybrids HSE06 and DD-RSH-CAM, in our DFT code, start mainly from those and from each other's, and r²SCAN's levels are set against HSE06's band edges, so the three aren't independent. Spin–orbit coupling is left out. Where an element has several sites, members may be on different ones. A value that isn't settled is left out, and the members' own records have further doubts. On 104 measured levels r²SCAN was 14% of the gap off on average, which passed our mark. It missed on 3d metals on a site and in Ge. On 105 measured levels HSE06 was 13% of the gap off on average, which passed our mark. It missed on 3d metals on a site, on interstitials and in Ge. On 98 measured levels DD-RSH-CAM was 16% of the gap off on average, which passed our mark. It missed on 3d metals on a site, on interstitials, in Ge, on single acceptors, on interstitial hydrogen and on 3d metals. The tests of the method as it's run here weren't blind: the calculation, and our rules for which values count, were refined after results on those cases had been seen, though nothing was fitted to them. In earlier blind tests against measurement, all three passed our mark on hydrogen and missed it on single donors, and r²SCAN passed it on 3d metals and missed it on single acceptors. A level in the gap is never negative, so the tally of signs says nothing here."], "members": [{"member": "BAs (F-43m)", "note": "It was also given starting structures that our other runs suggested, which other members may have lacked.", "r²SCAN": 1.26, "HSE06": 1.21, "DD-RSH-CAM": 1.14}, {"member": "BP (F-43m)", "r²SCAN": 1.52, "HSE06": 1.48, "DD-RSH-CAM": 1.46}, {"member": "Al7BN8 (Cm)", "r²SCAN": 4.26, "HSE06": 4.09, "DD-RSH-CAM": 4.61}, {"member": "BN (P6_3/mmc)", "r²SCAN+rVV10": 3.77, "HSE06": 3.79, "DD-RSH-CAM": 4.6}, {"member": "BN (F-43m)", "r²SCAN": 5.73, "HSE06": 5.64, "DD-RSH-CAM": 6.16}], "agreement": {"margin": 0.05, "all methods": {"on_each_member's_sign": {"agree": 5, "disagree": 0}, "on_each_pair's_order": {"agree": 9, "disagree": 0, "too_close_to_tell": 1}}, "DD-RSH-CAM against HSE06": {"on_each_member's_sign": {"agree": 5, "disagree": 0}, "on_each_pair's_order": {"agree": 9, "disagree": 0, "too_close_to_tell": 1}, "mean_difference": 0.352, "mean_absolute_difference_as_percent_of_the_mean_size": 12.0, "mean_absolute_difference_in_changes_between_members_as_percent_of_their_mean_size": 20.1}, "r²SCAN against HSE06": {"on_each_member's_sign": {"agree": 4, "disagree": 0}, "on_each_pair's_order": {"agree": 6, "disagree": 0}, "mean_difference": 0.0875, "mean_absolute_difference_as_percent_of_the_mean_size": 2.8, "mean_absolute_difference_in_changes_between_members_as_percent_of_their_mean_size": 2.7}}}, {"quantity": "formation energy from the elements at 0 K, with the Fermi level in mid-gap, in eV", "methods_and_checks": ["The guest comes from its element at 0 K, and any atom that it replaces returns to its own, so no compound limits their chemical potentials. The Fermi level is in the middle of HSE06's gap, and each method has its own lowest charge there. The elements have r²SCAN's structures and magnetic orders in each method, but for weak moments and moves worth under 0.05 eV, and any change that r²SCAN found in a larger supercell is added in each. Unless it's noted otherwise, the r²SCAN and rev-vdW-DF2 values are VASP's, shifted by our DFT code's difference from it on single points in r²SCAN. The HSE06 value comes from the same code and supercells as its levels, with no dispersion forces. The rev-vdW-DF2 value comes from single points in VASP on r²SCAN's structures and spins, at each charge within 0.5 eV of the lowest in r²SCAN. HSE06's and rev-vdW-DF2's formation energies haven't been checked against measurements."], "members": [{"member": "BAs (F-43m)", "note": "The charge in mid-gap is 0 in r²SCAN, 0 in HSE06, −1 in rev-vdW-DF2. HSE06's value rests on elemental W, and a hybrid is poorly suited to a metal with partly filled d bands. It was also given starting structures that our other runs suggested, which other members may have lacked.", "r²SCAN": 5.46, "HSE06": 5.55, "rev-vdW-DF2": 5.39}, {"member": "BP (F-43m)", "note": "HSE06's value rests on elemental W, and a hybrid is poorly suited to a metal with partly filled d bands.", "r²SCAN": 5.88, "HSE06": 5.99, "rev-vdW-DF2": 5.98}, {"member": "Al7BN8 (Cm)", "note": "HSE06's value rests on elemental W, and a hybrid is poorly suited to a metal with partly filled d bands.", "r²SCAN": 2.1, "HSE06": 2.15, "rev-vdW-DF2": 2.67}, {"member": "BN (P6_3/mmc)", "note": "HSE06's value rests on elemental W, and a hybrid is poorly suited to a metal with partly filled d bands.", "r²SCAN+rVV10": 7.62, "HSE06": 7.81, "rev-vdW-DF2": 7.79}, {"member": "BN (F-43m)", "note": "HSE06's value rests on elemental W, and a hybrid is poorly suited to a metal with partly filled d bands. The shift of VASP's values is 0.33 eV downwards.", "r²SCAN": 11.59, "HSE06": 11.65, "rev-vdW-DF2": 11.98}], "agreement": {"margin": 0.1, "all methods": {"on_each_member's_sign": {"agree": 5, "disagree": 0}, "on_each_pair's_order": {"agree": 10, "disagree": 0}}, "rev-vdW-DF2 against HSE06": {"on_each_member's_sign": {"agree": 5, "disagree": 0}, "on_each_pair's_order": {"agree": 10, "disagree": 0}, "mean_difference": 0.132, "mean_absolute_difference_as_percent_of_the_mean_size": 3.1, "mean_absolute_difference_in_changes_between_members_as_percent_of_their_mean_size": 8.0}, "r²SCAN against HSE06": {"on_each_member's_sign": {"agree": 4, "disagree": 0}, "on_each_pair's_order": {"agree": 6, "disagree": 0}, "mean_difference": -0.0775, "mean_absolute_difference_as_percent_of_the_mean_size": 1.2, "mean_absolute_difference_in_changes_between_members_as_percent_of_their_mean_size": 0.7}}}]}